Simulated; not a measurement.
{"material": "amorphous As₃₀Sb₁₅Ga₅Se₅₀", "family": "selector and phase-change alloys", "design": {"base": "Se", "second": "Ga", "second_percent": 5, "third": "Sb", "third_percent": 15, "fourth": "As", "fourth_percent": 30}, "nominal_atomic_percent": {"As": 30.0, "Ga": 5.0, "Sb": 15.0, "Se": 50.0}, "method": "One cell of this glass, which learned potentials quenched from the melt and DFT then relaxed. One cell's values scatter about the glass's. The melts were cooled under a load, which was chosen to bring six trial glasses near their measured densities. So fast a quench leaves more disorder than a real glass has, and the composition may really crystallise or unmix. The cells were relaxed in r²SCAN+rVV10 at one k-point, without spin, first by VASP and then more tightly by our DFT code, which moved this cell's atoms by up to 0.56 Å. The density, the neighbours, the spectrum and HSE06's levels are our DFT code's, of the cells as it left them. The moduli, the formation energy and any dielectric constant are VASP's, of the cells as VASP had left them. A cell counts as relaxed if no force is over 0.15 eV/Å. A learned potential proposes how the ions follow a strain or a field, and directions in which it slides are pinned. That can leave one cell's modulus a fifth too high. The moduli are Voigt's averages, an upper bound. Neighbours are counted within 0.4 Å of the sum of their covalent radii but not across four-membered rings, and their means are over the atoms. The mean bond length averages each kind of bond's median. The formation energy is from the elements' crystals and molecules, whose runs had their own cutoff and k-meshes, with no correction. The electrons' responses are plain r²SCAN's. The spectrum is our DFT code's, of independent electrons on a 2×2×2 mesh, with the empty bands raised by HSE06's shift. Tauc's line is fitted where α is 100,000 to 400,000 per cm. The index is at 1550 nm, from that spectrum alone. The index leaves out the defects' absorption, below the Tauc gap or under 0.25 eV in r²SCAN. From that cut up to the foot of the range of Tauc's fit, or to 0.2 eV above the cut if that is higher, ε₂ is capped by a curve of Tauc's form, (1 − cut/E)², which is scaled to meet the spectrum there, so that ε₂ falls to zero with no step. That shape is a choice. The cut, and the share of ε₂ that the cap keeps, are the whole glass's. A nearly gapless cell's index can be a fifth from the others'.", "check_against_measurements": {"summary": "Against measurements on chalcogenide films and glasses, this method's mean error, and its root-mean-square error in a change, were: density 3% low and 4% (32 cases, and 1 with no value); Young's modulus 14% low and 20% (32 cases); index 7% high and 11% (18 cases); dielectric constant κ 4% high and 24% (8 cases, and 2 with no value); Tauc gap 22% low and 29% (27 cases). Over amorphous materials of all sorts, they were 1% high and 2% for 50 bond lengths, and 1% high and 13% for 53 coordination numbers. Between like materials the Tauc gap did no better than predicting no change. There were too few cases to judge dielectric constant κ. No formation energy or thermal conductivity was compared. The check didn't have the cap on the spectrum, or our DFT code's relaxation, spectra and levels, so the errors with those are untested.", "properties": {"density": {"bar": "met", "least_change_taken_as_resolved": "10%"}, "Young's modulus": {"bar": "missed, with an error in a change of 20%, against a bar of 13% and 44% for predicting no change", "least_change_taken_as_resolved": "22%"}, "refractive index": {"bar": "missed, with an error in a change of 11%, against a bar of 3.5% and 22% for predicting no change", "least_change_taken_as_resolved": "13%"}, "mean bond length": {"bar": "missed, with an error in a change of 2.7% among films, against a bar of 2% and 22% for predicting no change", "least_change_taken_as_resolved": "4%"}, "mean coordination number": {"bar": "missed, with an error in a change of 13% (15% among films), against a bar of 10% and 69% for predicting no change", "least_change_taken_as_resolved": "17%"}}, "failed": {"Tauc gap, between like materials": "an error in a change of 29%, against a bar of 9% and 24% for predicting no change"}}, "atoms_in_the_cell": {"As": 30, "Ga": 5, "Sb": 15, "Se": 50}, "density_g_per_cm3": 4.843, "youngs_modulus_gpa": null, "mean_coordination": 2.6, "mean_bond_length_angstrom": 2.501, "formation_energy_ev_per_atom": -0.143, "refractive_index": 3.019, "tauc_gap_ev": 1.553, "bulk_modulus_gpa": null, "shear_modulus_gpa": null, "hse06_gap_between_levels_at_gamma_ev": 0.898, "failures": ["It gave no response to a field. As VASP had left it, its Born charges missed their sum rule by over 0.1 e an atom, as a stalled run's can, and it is left out."], "structure_from_the_learned_potential": {"cubic_cell_side_angstrom": 14.194, "positions_angstrom": {"As": [[0.242, 1.343, 8.978], [4.223, 9.845, 9.719], [13.495, 1.978, 13.696], [1.365, 8.611, 3.298], [3.532, 1.213, 10.037], [4.276, 4.22, 7.841], [12.859, 12.729, 10.725], [13.412, 5.945, 0.351], [1.306, 6.428, 8.03], [11.045, 2.163, 13.545], [10.814, 11.491, 10.127], [0.559, 9.659, 9.188], [6.661, 11.679, 7.569], [13.595, 3.573, 1.369], [8.035, 13.588, 8.568], [9.876, 13.693, 6.855], [12.532, 8.761, 8.879], [11.795, 6.711, 6.32], [10.822, 9.101, 4.097], [11.34, 9.224, 11.033], [13.233, 5.301, 7.851], [0.369, 11.017, 11.241], [10.937, 1.459, 1.8], [8.382, 6.541, 2.323], [11.459, 10.719, 7.847], [9.451, 8.742, 2.048], [6.898, 8.028, 8.858], [4.58, 13.117, 7.624], [6.646, 10.39, 9.697], [4.526, 1.575, 12.251]], "Ga": [[2.342, 5.528, 1.584], [7.503, 10.981, 0.207], [10.641, 12.782, 14.141], [5.332, 4.127, 0.139], [13.043, 11.272, 2.381]], "Sb": [[4.038, 3.759, 4.437], [1.564, 11.462, 0.426], [14.169, 3.705, 11.769], [4.562, 13.766, 1.65], [9.487, 4.757, 4.074], [3.041, 9.606, 6.412], [5.717, 9.117, 3.199], [8.647, 10.121, 5.335], [4.358, 8.517, 13.39], [12.179, 2.24, 5.293], [6.946, 4.368, 11.043], [7.847, 0.926, 13.817], [0.842, 0.405, 2.919], [6.371, 0.936, 5.421], [10.317, 5.896, 9.694]], "Se": [[10.315, 0.187, 12.343], [1.74, 3.187, 1.549], [6.853, 1.35, 7.934], [3.764, 10.192, 1.115], [4.323, 10.845, 4.542], [11.941, 5.652, 4.158], [13.639, 9.0, 1.84], [4.485, 13.202, 10.008], [1.125, 11.947, 3.058], [9.276, 13.879, 1.681], [1.109, 7.538, 10.189], [4.761, 7.507, 9.944], [2.287, 4.593, 9.215], [6.618, 3.451, 4.811], [5.775, 1.902, 1.329], [10.738, 1.669, 7.427], [13.151, 9.613, 12.516], [9.335, 3.6, 10.326], [12.318, 5.419, 12.478], [1.17, 6.246, 3.548], [10.247, 6.857, 0.848], [7.505, 4.698, 13.521], [3.84, 3.844, 12.462], [9.802, 10.66, 13.716], [9.628, 3.474, 1.801], [13.781, 0.167, 5.247], [11.249, 11.459, 3.878], [12.604, 2.419, 10.097], [14.113, 3.557, 6.471], [8.25, 7.236, 10.701], [6.735, 1.685, 11.252], [12.904, 12.942, 0.652], [6.485, 12.932, 13.325], [8.713, 14.136, 4.842], [1.43, 6.383, 13.738], [3.808, 10.588, 11.97], [2.516, 13.904, 0.05], [3.458, 2.339, 6.582], [0.576, 9.23, 5.514], [9.484, 9.368, 7.725], [2.47, 11.99, 7.197], [1.394, 0.791, 11.042], [6.886, 8.779, 13.636], [3.277, 0.512, 3.838], [4.709, 5.743, 1.78], [4.042, 5.834, 6.086], [13.52, 13.326, 8.511], [7.052, 8.097, 5.265], [7.207, 11.196, 2.663], [9.776, 5.63, 7.159]]}}, "structure_relaxed_by_dft": {"cubic_cell_side_angstrom": 14.212, "positions_angstrom": {"As": [[0.105, 1.289, 8.943], [4.006, 9.903, 9.845], [13.489, 1.886, 13.82], [1.504, 8.414, 3.382], [3.445, 1.239, 9.994], [4.277, 4.047, 7.955], [12.911, 12.631, 10.849], [13.399, 5.88, 0.347], [1.349, 6.334, 7.923], [11.059, 2.15, 13.566], [10.772, 11.404, 10.5], [0.356, 9.576, 9.017], [6.59, 11.665, 7.539], [13.642, 3.525, 1.422], [7.97, 13.533, 8.62], [9.97, 13.608, 7.056], [12.325, 8.679, 8.969], [11.785, 6.83, 6.095], [11.008, 8.962, 4.454], [11.399, 9.117, 11.245], [13.226, 5.302, 7.711], [0.423, 10.897, 11.095], [10.771, 1.748, 1.872], [8.554, 7.348, 1.835], [11.283, 10.752, 8.169], [10.417, 8.988, 1.551], [6.702, 8.063, 8.919], [4.549, 13.165, 7.525], [6.442, 10.42, 9.716], [4.461, 1.62, 12.203]], "Ga": [[2.361, 5.455, 1.61], [7.276, 11.04, 0.198], [10.537, 12.855, 0.326], [5.313, 4.199, 0.064], [13.232, 11.147, 2.793]], "Sb": [[4.241, 3.702, 4.488], [1.572, 11.482, 0.507], [0.031, 3.578, 11.871], [4.57, 13.853, 1.662], [9.294, 5.389, 3.686], [3.163, 9.581, 6.511], [5.824, 9.102, 3.159], [8.733, 10.106, 5.336], [4.26, 8.56, 13.396], [12.087, 2.122, 5.279], [6.85, 4.461, 10.931], [7.784, 1.016, 13.732], [0.883, 0.383, 2.979], [6.627, 0.748, 5.254], [10.241, 5.954, 9.579]], "Se": [[10.394, 0.048, 12.554], [1.785, 3.116, 1.536], [6.925, 1.265, 7.757], [3.677, 10.125, 1.215], [4.473, 10.763, 4.629], [11.873, 5.625, 4.013], [13.792, 8.978, 1.956], [4.46, 13.286, 9.925], [1.301, 11.957, 3.161], [9.037, 14.184, 1.77], [1.086, 7.517, 10.032], [4.607, 7.566, 10.071], [2.217, 4.514, 9.201], [6.836, 3.279, 4.773], [5.782, 1.969, 1.246], [10.711, 1.664, 7.468], [13.358, 9.497, 12.521], [9.184, 3.668, 10.098], [12.396, 5.329, 12.459], [1.172, 6.076, 3.606], [10.241, 7.089, 0.159], [7.47, 4.756, 13.407], [3.792, 3.89, 12.435], [9.683, 10.704, 13.912], [9.62, 3.836, 1.597], [13.842, 0.165, 5.322], [11.865, 11.147, 4.748], [12.616, 2.59, 10.078], [14.027, 3.599, 6.31], [8.257, 7.339, 10.645], [6.643, 1.782, 11.111], [12.732, 12.872, 1.188], [6.469, 12.995, 13.232], [9.016, 13.89, 4.911], [1.414, 6.362, 13.821], [3.788, 10.737, 12.118], [2.49, 13.927, 0.109], [3.455, 2.287, 6.53], [0.744, 9.073, 5.572], [9.219, 9.572, 7.85], [2.464, 11.972, 7.144], [1.303, 0.747, 10.971], [6.799, 8.875, 13.512], [3.356, 0.513, 3.871], [4.726, 5.794, 1.734], [4.343, 5.721, 6.25], [13.302, 13.325, 8.592], [7.258, 8.001, 5.081], [7.229, 11.213, 2.609], [9.757, 5.833, 6.993]]}}, "structure_as_vasp_had_left_it": {"cubic_cell_side_angstrom": 14.206, "positions_angstrom": {"As": [[0.165, 1.383, 8.892], [4.062, 9.889, 9.827], [13.477, 1.938, 13.745], [1.403, 8.476, 3.308], [3.504, 1.266, 9.991], [4.284, 4.096, 7.853], [12.96, 12.703, 10.793], [13.423, 5.925, 0.345], [1.364, 6.345, 7.978], [11.036, 2.197, 13.555], [10.828, 11.474, 10.414], [0.455, 9.592, 8.998], [6.623, 11.667, 7.561], [13.603, 3.547, 1.385], [8.014, 13.562, 8.607], [9.962, 13.668, 6.97], [12.397, 8.749, 8.899], [11.816, 6.808, 6.125], [10.858, 8.947, 4.484], [11.445, 9.189, 11.173], [13.26, 5.261, 7.73], [0.489, 10.972, 11.047], [10.823, 1.631, 1.861], [8.429, 7.03, 2.137], [11.344, 10.815, 8.079], [10.099, 8.867, 1.997], [6.792, 8.057, 8.958], [4.565, 13.153, 7.522], [6.497, 10.42, 9.744], [4.505, 1.589, 12.218]], "Ga": [[2.35, 5.465, 1.583], [7.418, 10.987, 0.144], [10.569, 12.819, 0.134], [5.336, 4.14, 0.125], [13.141, 11.178, 2.64]], "Sb": [[4.071, 3.613, 4.42], [1.572, 11.454, 0.466], [0.008, 3.685, 11.831], [4.585, 13.776, 1.656], [9.31, 5.096, 3.929], [3.113, 9.594, 6.457], [5.799, 9.084, 3.155], [8.597, 10.162, 5.392], [4.308, 8.505, 13.397], [12.124, 2.171, 5.198], [6.898, 4.453, 10.995], [7.809, 0.975, 13.752], [0.865, 0.369, 2.909], [6.517, 0.792, 5.305], [10.298, 5.99, 9.646]], "Se": [[10.385, 0.146, 12.437], [1.746, 3.123, 1.549], [6.918, 1.301, 7.802], [3.677, 10.087, 1.204], [4.438, 10.79, 4.582], [11.873, 5.603, 4.038], [13.679, 8.982, 1.87], [4.453, 13.271, 9.925], [1.234, 11.93, 3.114], [9.122, 14.053, 1.716], [1.077, 7.529, 10.088], [4.656, 7.551, 10.042], [2.289, 4.532, 9.222], [6.675, 3.333, 4.793], [5.797, 1.904, 1.302], [10.662, 1.752, 7.352], [13.394, 9.584, 12.464], [9.25, 3.691, 10.166], [12.35, 5.408, 12.473], [1.117, 6.133, 3.542], [10.295, 6.975, 0.613], [7.503, 4.717, 13.484], [3.819, 3.852, 12.479], [9.762, 10.674, 13.802], [9.559, 3.669, 1.744], [13.792, 0.147, 5.251], [11.751, 11.149, 4.582], [12.636, 2.678, 9.993], [14.084, 3.6, 6.293], [8.305, 7.35, 10.728], [6.698, 1.768, 11.137], [12.776, 12.905, 1.009], [6.455, 12.955, 13.279], [8.886, 13.91, 4.878], [1.443, 6.348, 13.755], [3.833, 10.683, 12.114], [2.511, 13.901, 0.087], [3.421, 2.249, 6.557], [0.676, 9.104, 5.527], [9.293, 9.576, 7.857], [2.462, 11.994, 7.134], [1.331, 0.847, 10.943], [6.843, 8.774, 13.606], [3.318, 0.473, 3.856], [4.715, 5.73, 1.798], [4.08, 5.713, 6.105], [13.327, 13.424, 8.536], [7.145, 8.043, 5.195], [7.287, 11.144, 2.592], [9.783, 5.848, 7.058]]}}, "notes_on_the_results": {"why_null": "Values of youngs_modulus_gpa, bulk_modulus_gpa and shear_modulus_gpa that aren't known to be sound are left out."}, "run_times": ["melt and quench on a learned NEP in LAMMPS, and an anneal on PET-MAD-S 1.6, 6 runs (100 atoms): 1,167 to 1,212 s each on 4 vCPUs (AMD EPYC).", "r²SCAN+rVV10 relaxation in our DFT code, 6 runs (100 atoms): 106 to 225 s each on 8 vCPUs (AMD EPYC, Intel Xeon).", "r²SCAN optical spectrum and HSE06 levels in our DFT code, 6 runs (100 atoms): 108 to 284 s each on 16 vCPUs (AMD EPYC)."]}